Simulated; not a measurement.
{"formula": "HfAs2O7", "space_group": "P2_1/c", "property": "point defect", "of": {"defect": "O vacancy", "site": ["O", "4e", 0.4621, 0.0665, 0.3649]}, "method": {"name": "DD-RSH-CAM supercell at one k-point, with the atoms held where r²SCAN left them after a search in PBEsol, and corrected for its size", "program": "VASP 6.6.1, with our DFT code for the band gap and the permittivities, and pydefect 0.10.1 for the correction", "known_error": "Seven anion vacancies' levels were 0.2 eV from measured ones on average."}, "notes": ["VASP then ran DD-RSH-CAM on three of the defect's structures and on the perfect cell, with the atoms held. Those are the states that were stable in r²SCAN or might become so, and the hybrid hasn't tested any other charge. The valence-band top is the perfect cell's highest level, moved by r²SCAN's step from its k-point to the true top, and the gap of 8.9 eV is DD-RSH-CAM's by our DFT code. These values leave out spin–orbit coupling, which hardly changes the ground state's gap. DD-RSH-CAM's share of exact exchange falls from 100% at short range to 34% at long range, which is the inverse of the crystal's electronic permittivity, and is half way between at 0.4 Å. Where a band edge is made of d levels whose shell isn't full, DD-RSH-CAM's gap can be far too wide: by 1 to 3 eV in the monoxides from MnO to NiO (Liu et al., 2020, J. Phys.: Condens. Matter 32, 015502). In our tests it is 0.7 eV too wide in TiO₂, whose shell is empty, and in LiCoO₂, whose cobalt has no moment, it is 6.5 eV where HSE06 gives 4.2.", "Only the nearest neighbours are listed, so longer bonds may be left out.", "The remaining notes are on the crystal's structure and ground state.", "The gap in r²SCAN is typically 20 to 30% too narrow, by our tests."], "caution": "Some of these results are doubtful; see the notes after them.", "structure": {"cell": {"a": 5.423, "b": 13.27, "c": 10.186, "beta": 121.48}, "sites": [["Hf", "4e", 0.1314, 0.1531, 0.345], ["As", "4e", 0.2828, 0.6865, 0.5653], ["As", "4e", 0.3901, 0.0204, 0.69], ["O", "4e", 0.0191, 0.6768, 0.3828], ["O", "4e", 0.1395, 0.5282, 0.2186], ["O", "4e", 0.1822, 0.7457, 0.1666], ["O", "4e", 0.2676, 0.1197, 0.5729], ["O", "4e", 0.3294, 0.5623, 0.6314], ["O", "4e", 0.4036, 0.2233, 0.9112], ["O", "4e", 0.4621, 0.0665, 0.3649]], "relaxed_in": "r²SCAN", "starting_structure": "a guess, made by putting other elements into another crystal's structure, and relaxing or resizing it with learned potentials"}, "values": {"host_band_gap_eV": 8.87, "stable_charges": [2, 0], "further_charges_may_be_stable": true, "transition_levels": [{"charges": "+2/0", "above_valence_band_eV": 3.89, "below_conduction_band_eV": 4.98}]}, "ground_state": {"method": "r²SCAN", "program": "our DFT code", "energy_above_hull_meV_per_atom": 0, "magnetic_order": "none"}, "notes_on_the_results": {"notes": ["Charges from +2 to 0 were calculated, in a supercell of 80 atoms whose images lie 10.2 Å apart. There, at one mean-value k-point, away from Γ, VASP relaxed ten defect structures with PBEsol, and then, with r²SCAN, the best at each charge that the defect held. A relaxation stops, often at its first step in the second functional, once it is predicted to gain under 4 meV more in the first or 8 meV in the second, and that gain is counted. One that runs out of steps may have up to 50 meV left. The size correction (after Kumagai and Oba) uses a static permittivity of 8.0 to 8.5 by axis. Of three sites it is on the one that is lowest at a charge of +2, by 0.11 and 1.12 eV in PBEsol. Its other charges were started only there, and on another site its levels may differ. Of the seven sites that O has, only three were calculated.", "As the Fermi level rises through the gap, the defect's charge goes from +2 to 0. (+2/0) lies 3.89 eV above the valence-band top and 4.98 eV below the conduction-band bottom. It takes more than one electron at once (negative U), and there the charge +1 lies 0.47 eV higher. No negative state was found to be stable in the gap.", "Counting from the valence-band top, the study from r²SCAN's energies, in HSE06's gap of 6.2 eV, has (+2/0) at 2.08 eV. That puts (+2/0) 4.16 eV below HSE06's conduction-band bottom.", "At a charge of +2, one As atom nearby moves 1.2 Å away from the site, and then has 4 O at 1.64 to 1.85 Å. At a charge of 0, its nearest As (at first 1.66 Å away) moves about 0.4 Å inwards.", "At a charge of +1, DD-RSH-CAM leaves a force of 2.3 eV/Å, net of any in the perfect cell, on an atom of a localised state that misses being stable by 0.47 eV, so that state might gain up to some tenths of an eV by relaxing.", "No run was made at a negative charge, since the search stops where PBEsol shows no level of the defect's own for more electrons, so such a state isn't ruled out."]}, "run_times": {"this_property": ["Our DFT code, r²SCAN DFPT permittivity and Born charges with their ground state (40 atoms, 24 k-points, further k-points of its own for the field's response): 27 s on 16 vCPUs (AMD EPYC).", "Our DFT code, RPA@r²SCAN dielectric matrix at one q-point with its ground state (40 atoms, 2 k-points, 2,608 empty bands, 100 eV screening cutoff): 93 s on 16 vCPUs (AMD EPYC).", "Our DFT code, DD-RSH-CAM single point (40 atoms, 12 k-points): 3.4 min on 32 vCPUs (Intel Xeon).", "Our DFT code, r²SCAN single point (40 atoms, 24 k-points): 13 s on 16 vCPUs (AMD EPYC).", "Our DFT code, HSE06 single point (40 atoms, 12 k-points): 2.5 min on 32 vCPUs (AMD EPYC).", "Our DFT code, r²SCAN single point with band energies (40 atoms, 40 k-points, bands at 4 k-points): 18 s on 16 vCPUs (AMD EPYC).", "Our DFT code, r²SCAN DFPT Γ-point phonons, permittivity and Born charges with their ground state (40 atoms, 24 k-points, further k-points of its own for the field's response): 3.9 min on 16 vCPUs (AMD EPYC).", "pydefect, finite-size charge corrections, 10 runs: 2 to 3 s each on 4 vCPUs, summing to 25 s.", "Its runs, timed or not, include those on the perfect crystal, and the semilocal search for the defect's structures."]}}